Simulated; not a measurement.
{"formula": "C12H16ClN", "space_group": "P2_1", "property": "effective masses", "method": {"name": "r²SCAN+rVV10 without spin–orbit coupling or phonons, as the bare bands' conductivity masses, averaged over each edge's carriers at 300 K", "program": "The DFT code and BoltzTraP2 26.3.1"}, "notes": ["A carrier's mass is the harmonic mean over directions.", "The distance to the next band is the least at one k-point, among the states within 0.1 eV of the edge.", "Values are capped at 50 mₑ. A heavier mass is only rough, and the interpolation's noise can make it far too light.", "Coordinates of k are in the reciprocal axes of the conventional cell.", "The remaining notes are on the crystal's structure and ground state.", "In a crystal of molecules, the gap in r²SCAN+rVV10 was typically 35 to 45% narrower than by G₀W₀ in our tests."], "values": {"electron_mass_mₑ": 11, "electron_masses_by_direction_mₑ": {"along a": 4.9, "along b": 18, "normal to the ab plane": "over 50"}, "electron_density_of_states_mass_mₑ": 13, "effective_density_of_conduction_states_at_300_K_per_cm3": 1.2e+21, "conduction_bottom_at": "zone-boundary point k = (0.5, 0.5, 0)", "distance_to_the_next_conduction_band_eV": 0.0, "hole_mass_mₑ": 5.0, "hole_masses_by_direction_mₑ": {"at 2° from a": 2.9, "along b": 4.1, "at 2° from the normal to the ab plane": "over 50"}, "hole_density_of_states_mass_mₑ": 4.6, "effective_density_of_valence_states_at_300_K_per_cm3": 2.4e+20, "valence_top_at": "Γ", "distance_to_the_next_valence_band_eV": 0.14}, "structure": {"cell": {"a": 7.37, "b": 7.159, "c": 11.769, "beta": 107.67}, "sites": [["C", "2a", 0.0208, 0, 0.3186], ["C", "2a", 0.0631, 0.5883, 0.8044], ["C", "2a", 0.1265, 0.7888, 0.8004], ["C", "2a", 0.1101, 0.5396, 0.5083], ["C", "2a", 0.1294, 0.4661, 0.621], ["C", "2a", 0.2467, 0.505, 0.4512], ["C", "2a", 0.2605, 0.1722, 0.1718], ["C", "2a", 0.2891, 0.3566, 0.6757], ["C", "2a", 0.366, 0.1594, 0.0864], ["C", "2a", 0.4054, 0.3962, 0.5064], ["C", "2a", 0.4257, 0.3218, 0.6189], ["C", "2a", 0.4517, 0.1499, 0.0144], ["H", "2a", 0.0106, 0.8775, 0.7488], ["H", "2a", -0.014, 0.6236, 0.4646], ["H", "2a", 0.005, 0.1138, 0.0379], ["H", "2a", 0.0874, 0.8669, 0.3079], ["H", "2a", 0.1072, 0.929, 0.12], ["H", "2a", 0.1319, 0.0901, 0.375], ["H", "2a", 0.184, 0.8471, 0.8898], ["H", "2a", 0.1842, 0.5046, 0.8563], ["H", "2a", 0.2391, 0.7921, 0.758], ["H", "2a", 0.2312, 0.3185, 0.1863], ["H", "2a", 0.2282, 0.5622, 0.363], ["H", "2a", 0.3068, 0.2962, 0.763], ["H", "2a", 0.3403, 0.1083, 0.2566], ["H", "2a", 0.4645, 0.6422, 0.0458], ["H", "2a", 0.5126, 0.3691, 0.4624], ["H", "2a", 0.4519, 0.7371, 0.3361], ["N", "2a", 0.0755, 0.0709, 0.1252], ["Cl", "2a", 0.1874, 0.6562, 0.1285]], "relaxed_in": "r²SCAN+rVV10", "starting_structure": "a measured one from the Crystallography Open Database"}, "ground_state": {"method": "r²SCAN+rVV10", "program": "dft", "energy_above_hull_meV_per_atom": 197, "magnetic_order": "none"}, "notes_on_the_results": {"notes": ["Electrons, whose edge lies at the zone-boundary point k = (0.5, 0.5, 0): 4.92 mₑ along a, 17.7 along b and 360 normal to the ab plane, with a harmonic mean of 11.4. Their density-of-states mass, with all bands and valleys, is 12.8 mₑ. Two bands meet at the edge, to within 5 meV.", "Holes, whose edge lies at Γ: 2.89 mₑ at 2° from a, 4.06 along b and 96 at 2° from the normal to the ab plane, with a harmonic mean of 4.98. Their density-of-states mass, with all bands and valleys, is 4.56 mₑ. At the edge's own wavevector, the next band lies 0.35 eV lower. Among the states within 0.1 eV of the edge, that vertical distance falls to about 0.14 eV.", "The remaining notes are on the crystal's structure and ground state.", "Its volume ends 6% smaller than in the measured structure from which it began. The calculation leaves out thermal and zero-point expansion."], "on_the_method": {"known_error": "We have no test on crystals of molecules or on bands as narrow as its electrons' and holes', whose masses depend strongly on the functional, and whose real carriers often hop as small polarons."}}, "run_times": {"this_property": ["r²SCAN+rVV10 single point with band energies, 6 runs (60 atoms, 18 k-points): from 13 s (bands at 1 k-point) to 2.3 min (bands at 320 k-points) on 16 vCPUs (Intel Xeon), summing to 6.3 min.", "BoltzTraP2, band interpolation and Boltzmann transport (60 atoms, 10 bands, 267 irreducible k-points): 3 s on 4 vCPUs (AMD EPYC).", "Together these used 1.7 vCPU-hours."]}}